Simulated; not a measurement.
{"formula": "FeSi", "space_group": "P2_13", "property": "the optical frequencies, with the atoms that move in each", "method": {"name": "lattice dynamics at Γ, starting from the crystal as relaxed in OFR2", "program": "VASP 6.6.1", "run_in": "OFR2", "as_run": ["VASP calculated the vibrations at Γ from displacements in OFR2, for the relaxed crystal."], "in_general": "The harmonic frequencies at the zone centre of the primitive cell are calculated in the ground state's own method and magnetic order, for a metal or an insulator. They leave out the longitudinal shift, anharmonicity and the rest of the zone, so they can't show that a crystal is stable. Against 15 or more crystals' measurements, r²SCAN's and HSE06's highest frequency was typically 2 or 3% off, more if soft. Our DFT code gives the force constants, or VASP the forces on displaced atoms, from which our own scripts take them. The scripts impose the crystal's symmetry and the acoustic sum rule, and find the modes."}, "notes": ["VASP calculated the vibrations at Γ from displacements in OFR2, for the relaxed crystal."], "values": {"lowest_optical_vibration_at_Γ_in_cm⁻¹": 223, "highest_vibration_at_Γ_without_the_longitudinal_shift_in_cm⁻¹": 483}, "structure": {"cell": {"a": 4.404}, "sites": [["Fe", "4a", 0.1132, 0.1132, 0.1132], ["Si", "4a", 0.409, 0.409, 0.409]], "relaxed_in": "OFR2", "starting_structure": "a calculated one from the Materials Project"}, "notes_on_the_results": {"notes": ["Optical vibrations at Γ in cm⁻¹, each with the element that has the largest share of its kinetic energy: 223 (×2, 56% Fe), 252 (×3, 64% Fe), 254 (98% Fe), 310 (×3, 62% Fe), 357 (×2, 56% Si), 358 (×3, 51% Fe), 375 (×3, 61% Si), 418 (98% Si), 483 (×3, 82% Si). In a polar crystal these are the transverse frequencies.", "Each element's frequency in cm⁻¹, if one of its atoms moved in every primitive cell, all in step, with the other atoms held, as a root mean square over sites and directions: Fe 292 and Si 360. The root mean square of all the frequencies at Γ, with the three acoustic ones as zero, is 328 cm⁻¹."]}, "run_times": {"this_calculation": ["VASP, OFR2 forces in one displaced cell for Γ phonons, 4 runs (8 atoms, 432 k-points): 3.2 to 3.6 min each on 16 vCPUs (AMD EPYC), summing to 14 min."]}}